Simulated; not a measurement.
{"formula": "Zr2Ru4Ga3", "space_group": "C2/m", "property": "Bader charges", "method": {"name": "r²SCAN, with Bader's analysis of the density", "program": "our DFT code", "known_error": "In our tests on over 100 crystals, our DFT code's and VASP's mean charges of an element differed by 0.01 e in the median, and by about 0.3 e at most, in perchlorates, where our DFT code's match a calculation with all the electrons."}, "notes": ["Sites are numbered by element in the order of the structure's list, and are given only where an element's atoms differ by 0.05 e or more.", "A Bader charge is not an oxidation state: in a salt it's usually smaller, and in an alloy it also counts how the atoms share the space.", "Our own script averages the atoms' charges, and gives any maximum of the density on a bond between two like atoms of a non-metal or metalloid to those atoms.", "Electrons between the atoms, as in an electride, count as an atom's unless the density has a maximum there."], "caution": "The crystal's structure or ground state is in some doubt; see the notes after the results.", "structure": {"cell": {"a": 7.997, "b": 4.354, "c": 8.061, "beta": 97.01}, "sites": [["Zr", "4i", 0.3112, 0, 0.7744], ["Ru", "4i", 0.039, 0, 0.3507], ["Ru", "4i", 0.349, 0, 0.1075], ["Ga", "2a", 0, 0, 0], ["Ga", "4i", 0.3595, 0, 0.4223]], "relaxed_in": "r²SCAN", "starting_structure": "a calculated one from the Alexandria database"}, "values": {"mean_charges_e": {"Zr": 1.59, "Ru": -0.88, "Ga": 0.12}, "charges_of_unlike_sites_e": {"Ru1": -0.85, "Ru2": -0.92, "Ga1": 0.21, "Ga2": 0.07}, "mean_basin_volumes_Å3": {"Zr": 12.5, "Ru": 18.4, "Ga": 13.5}}, "ground_state": {"method": "r²SCAN", "program": "our DFT code", "energy_above_hull_meV_per_atom": 65, "magnetic_order": "ferromagnetic", "kind_of_order_is_decided_in_this_method": false}, "notes_on_the_results": {"notes": ["The remaining notes are on the crystal's structure and ground state.", "The magnetic order is undecided, since the lowest states are too close to rank with confidence. DFT often gives a metal weak moments that the real one lacks, so this one's may not be real."]}, "run_times": {"this_property": ["Our DFT code, r²SCAN single point with Bader charges (9 atoms, 640 k-points, spin-polarised): 52 s on 16 vCPUs (AMD EPYC)."]}}